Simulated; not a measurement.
{"formula": "K3Pb2US6", "space_group": "C2/m", "property": "Bader charges", "method": {"name": "r²SCAN+rVV10, with Bader's analysis of the density", "program": "our DFT code", "known_error": "In our tests on over 100 crystals, our DFT code's and VASP's mean charges of an element differed by 0.01 e in the median, and by about 0.3 e at most, in perchlorates, where our DFT code's match a calculation with all the electrons."}, "notes": ["A Bader charge is not an oxidation state: in a salt it's usually smaller, and in an alloy it also counts how the atoms share the space.", "Our own script averages the atoms' charges, and gives any maximum of the density on a bond between two like atoms of a non-metal or metalloid to those atoms.", "The values leave out spin–orbit coupling.", "The remaining notes are on the crystal's structure and ground state.", "A partly filled 5f shell has several states in r²SCAN, and a calculation can end in one that is up to 0.1 eV per atom above the lowest, with another gap and another ranking of the magnetic orders.", "The ground state's moments on uranium are the spins alone, without the orbital moments that spin–orbit coupling brings. The real moments on uranium, and their order, may be quite different, or they may vanish.", "r²SCAN puts the filled 5f levels of uranium too high and the empty ones too low, so the real gap may be much wider than r²SCAN's.", "With spin–orbit coupling a gap in r²SCAN+rVV10 is usually too narrow, so it needn't be nearer the real one than the gap without.", "r²SCAN+rVV10 can choose the wrong magnetic order, or give one to a crystal that really has none."], "caution": "The crystal's structure or ground state is in some doubt; see the notes after the results.", "structure": {"cell": {"a": 7.284, "b": 12.583, "c": 7.541, "beta": 108.76}, "sites": [["K", "2a", 0, 0, 0], ["K", "4g", 0, 0.3242, 0], ["Pb", "4h", 0, 0.1654, 0.5], ["U", "2d", 0, 0.5, 0.5], ["S", "4i", 0.2715, 0, 0.7108], ["S", "8j", 0.2201, 0.3493, 0.7091]], "relaxed_in": "r²SCAN+rVV10", "starting_structure": "a calculated one from the Alexandria database"}, "values": {"mean_charges_e": {"K": 0.81, "Pb": 1.07, "U": 2.18, "S": -1.12}, "mean_basin_volumes_Å3": {"K": 21.2, "Pb": 25.0, "U": 18.7, "S": 32.5}}, "ground_state": {"method": "r²SCAN+rVV10", "program": "our DFT code", "energy_above_hull_meV_per_atom": 0, "magnetic_order": "ferromagnetic", "kind_of_order_is_decided_in_this_method": false}, "notes_on_the_results": {"notes": ["The remaining notes are on the crystal's structure and ground state.", "The magnetic order is undecided, since the lowest states are too close to rank with confidence. The spins lie 7.3 Å or more apart and hardly couple, so they would be paramagnetic at all but the lowest temperatures.", "The gap depends on the order: in r²SCAN+rVV10 and on the same k-points, another state, with opposed spins and no net moment, has a gap that is 0.08 eV wider."]}, "run_times": {"this_property": ["Our DFT code, r²SCAN+rVV10 single point with Bader charges (12 atoms, 180 k-points, spin-polarised): 1.8 min on 16 vCPUs (AMD EPYC)."]}}